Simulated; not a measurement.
{"formula": "Cu3VS4", "space_group": "P-43m", "property": "shifts of the vibrations at Γ with pressure", "method": {"name": "harmonic modes at Γ, from force constants by perturbation theory in r²SCAN, in cells with 2% less and more volume, with the shape and atoms relaxed", "program": "The DFT code, with our own scripts for the modes and their slopes", "known_error": "In our tests on 14 insulators without moments, half of 62 measured slopes, all under 10 cm⁻¹ per GPa, were met within 0.4, and nine in ten within 1.1."}, "notes": ["A Grüneisen parameter is −d ln ν/d ln V, and a slope is that times the frequency over the bulk modulus, both at zero pressure and 0 K.", "In our tests, two codes' Grüneisen parameters differed by up to 0.15 for lines above 170 cm⁻¹, and mostly by up to 0.4 for those from 90 to 150, and none under 90 was compared. For a line near 90 cm⁻¹ that pressure softens fast, they were −5.9 and −4.4.", "Polar modes are taken at their transverse frequencies.", "The remaining notes are on the crystal's structure and ground state.", "r²SCAN puts Cu's and Ag's filled d levels too high, so such a compound's gap is typically 0.6 to 1.1 eV too narrow, and can close."], "values": {"highest_mode_slope_cm-1_per_GPa": 1.4, "highest_mode_gruneisen_parameter": 0.14, "least_gruneisen_parameter_of_modes_from_50_cm-1": -0.1, "modes": [{"frequency_cm-1": 93, "symmetry": "T1", "allowed_in": "neither Raman nor infrared", "gruneisen_parameter": -0.1, "slope_cm-1_per_GPa": -0.2, "kinetic_energy_and_motion": "Cu 85%, S 15%"}, {"frequency_cm-1": 158, "symmetry": "T2", "allowed_in": "Raman and infrared", "gruneisen_parameter": 1.5, "slope_cm-1_per_GPa": 4.9, "kinetic_energy_and_motion": "Cu 91%"}, {"frequency_cm-1": 212, "symmetry": "T2", "allowed_in": "Raman and infrared", "gruneisen_parameter": 1.21, "slope_cm-1_per_GPa": 5.4, "kinetic_energy_and_motion": "Cu 40%, S 34%, V 26%"}, {"frequency_cm-1": 270, "symmetry": "T1", "allowed_in": "neither Raman nor infrared", "gruneisen_parameter": 1.85, "slope_cm-1_per_GPa": 10.6, "kinetic_energy_and_motion": "S 85%, Cu 15%; stretches Cu–S"}, {"frequency_cm-1": 293, "symmetry": "T2", "allowed_in": "Raman and infrared", "gruneisen_parameter": 1.04, "slope_cm-1_per_GPa": 6.5, "kinetic_energy_and_motion": "S 83%; stretches Cu–S"}, {"frequency_cm-1": 312, "symmetry": "E", "allowed_in": "Raman", "gruneisen_parameter": 1.0, "slope_cm-1_per_GPa": 6.7, "kinetic_energy_and_motion": "S 100%; stretches Cu–S"}, {"frequency_cm-1": 396, "symmetry": "A1", "allowed_in": "Raman", "gruneisen_parameter": -0.04, "slope_cm-1_per_GPa": -0.3, "kinetic_energy_and_motion": "S 100%; stretches V–S"}, {"frequency_cm-1": 451, "symmetry": "T2", "allowed_in": "Raman and infrared", "gruneisen_parameter": 0.14, "slope_cm-1_per_GPa": 1.4, "kinetic_energy_and_motion": "V 51%, S 47%; stretches V–S"}], "bulk_modulus_GPa": 47}, "structure": {"cell": {"a": 5.375}, "sites": [["Cu", "3c", 0, 0.5, 0.5], ["V", "1b", 0.5, 0.5, 0.5], ["S", "4e", 0.2632, 0.2632, 0.2632]], "relaxed_in": "r²SCAN", "starting_structure": "a measured one from the Crystallography Open Database"}, "ground_state": {"method": "r²SCAN", "program": "dft", "energy_above_hull_meV_per_atom": 0, "magnetic_order": "none"}, "notes_on_the_results": {"notes": ["A separate calculation of its harmonic spectrum, by frozen waves, found no imaginary mode at its own wavevectors."]}, "run_times": {"this_property": ["r²SCAN relaxation in a fixed cell, 3 runs (8 atoms, 256 k-points): from 14 s (2 steps) to 19 s (3 steps) on 4 vCPUs (AMD EPYC), summing to 51 s.", "r²SCAN DFPT Γ-point phonons with their ground state, 3 runs (8 atoms, 5×5×5 k-mesh): 15 to 21 s each on 16 vCPUs (AMD EPYC), summing to 51 s.", "Together these used 17 vCPU-minutes."]}}